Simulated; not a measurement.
{"formula": "Cs2ThSnTe4", "space_group": "P2/m", "property": "effective masses", "method": {"name": "r²SCAN+rVV10 without spin–orbit coupling or phonons, as the bare bands' conductivity masses, averaged over each edge's carriers at 300 K", "program": "The DFT code and BoltzTraP2 26.3.1", "known_error": "We have no test on the bands of thorium, whose masses depend strongly on the functional."}, "notes": ["A carrier's mass is the harmonic mean over directions.", "The distance to the next band is the least at one k-point, among the states within 0.1 eV of the edge.", "In reality an actinide's 5f bands are much changed by spin–orbit coupling and by correlation, which are left out, so the figures for any edge that is made of them are only a rough guide.", "Coordinates of k are in the reciprocal axes of the conventional cell.", "The remaining notes are on the crystal's structure and ground state.", "Without spin–orbit coupling, a narrow gap in r²SCAN+rVV10 of a compound of Sb, Te, Hg or Tl can be too wide as well as too narrow."], "values": {"electron_mass_mₑ": 0.73, "electron_masses_by_direction_mₑ": {"along b": 0.42, "along [101]": 0.65, "at 8° from [10−1]": 5.9}, "electron_density_of_states_mass_mₑ": 1.0, "effective_density_of_conduction_states_at_300_K_per_cm3": 2.7e+19, "conduction_bottom_at": "Γ", "distance_to_the_next_conduction_band_eV": 0.61, "hole_mass_mₑ": 0.64, "hole_masses_by_direction_mₑ": {"at 4° from a": 0.29, "along b": 1.1, "at 4° from the normal to the ab plane": 2.4}, "hole_density_of_states_mass_mₑ": 1.0, "effective_density_of_valence_states_at_300_K_per_cm3": 2.5e+19, "valence_top_at": "zone-boundary point k = (0.5, 0, 0)", "distance_to_the_next_valence_band_eV": 0.64}, "structure": {"cell": {"a": 8.107, "b": 4.642, "c": 9.148, "beta": 106.56}, "sites": [["Cs", "1a", 0, 0, 0], ["Cs", "1e", 0.5, 0.5, 0], ["Th", "1f", 0, 0.5, 0.5], ["Sn", "1g", 0.5, 0, 0.5], ["Te", "2m", 0.227, 0, 0.6936], ["Te", "2n", 0.2599, 0.5, 0.3072]], "relaxed_in": "r²SCAN+rVV10", "starting_structure": "a calculated one from the Alexandria database"}, "ground_state": {"method": "r²SCAN+rVV10", "program": "dft", "energy_above_hull_meV_per_atom": 4, "magnetic_order": "none"}, "run_times": {"this_property": ["r²SCAN+rVV10 single point with band energies, 6 runs (8 atoms, 32 k-points): from 8 s (bands at 256 k-points) to 26 s (bands at 320 k-points) on 16 vCPUs, summing to 96 s.", "BoltzTraP2, band interpolation and Boltzmann transport (8 atoms, 2 bands, 814 irreducible k-points): 22 s on 4 vCPUs (AMD EPYC).", "Together these used 27 vCPU-minutes."]}}